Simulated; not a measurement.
{"formula": "Ta2NbCr", "space_group": "P4/mmm", "property": "orbital make-up of the electronic states", "method": {"name": "r²SCAN, with Löwdin's projections of the states", "program": "our DFT code", "known_error": "In our tests on 61 crystals, our DFT code and VASP agreed within 0.05 eV on a centre and 1 point on a share nine times in ten, but another choice of orbitals often changes a share by 10 to 60% of itself, and typically moves a centre by 0.1 eV, or by 0.3 for an early metal's d and 0.7 for a metal's p."}, "notes": ["Our DFT code projects the states on free atoms' orbitals, made orthogonal by Löwdin's method, and our own script averages over energy, so counts and shares are approximate.", "A shell's centre is the mean energy of the middle 80% of its filled states, over all its element's atoms, and its marks are the means around their 10% and 90% points. Its count includes its share of the bonds, so a formally empty shell has one too.", "Energies are from the Fermi level, and states are counted down to −17 eV. A shell may have gaps between its marks, so its centre is a mean and needn't be a level. Weight in a distant band can pull a mark far out, and the centre too.", "Densities of states are of both spins, and are converged to about 5%, except beside narrow peaks and in dips. Those at the Fermi level are averaged over about 0.1 eV, so beside a steep edge they take in its tail.", "The rest of the states lies in shells that aren't named, such as most elements' outer s, or in no orbital, as between the atoms. Most metals' empty p shells aren't projected on, so their neighbours' counts and shares take in part of that weight.", "These states are calculated without spin–orbit coupling, which would split Ta 5d.", "The remaining notes are on the crystal's structure and ground state.", "r²SCAN puts the magnetic metals Cr, Fe and Co too low in energy beside many of their compounds, so one that has been made can seem unstable, most of all where that element is among its competing phases.", "r²SCAN can give a metal moments that are too large, or that the real one lacks, and can choose the wrong order."], "caution": "The crystal's structure or ground state is in some doubt; see the notes after the results.", "structure": {"cell": {"a": 3.17, "c": 6.531}, "sites": [["Ta", "2g", 0, 0, 0.269], ["Nb", "1c", 0.5, 0.5, 0], ["Cr", "1d", 0.5, 0.5, 0.5]], "relaxed_in": "r²SCAN", "starting_structure": "a calculated one from the Alexandria database"}, "values": {"filled_shells": {"Ta 5d": {"electrons_per_atom": 3.9, "centre_eV": -1.98, "lower_mark_eV": -3.8, "upper_mark_eV": -0.4}, "Nb 4d": {"electrons_per_atom": 4.4, "centre_eV": -1.84, "lower_mark_eV": -3.8, "upper_mark_eV": -0.4}, "Cr 3d": {"electrons_per_atom": 5.2, "centre_eV": -1.49, "lower_mark_eV": -3.3, "upper_mark_eV": -0.4}}, "states_at_the_fermi_level_per_eV_per_atom": 1.11, "mean_states_per_eV_per_atom_in_ranges_from_the_fermi_level": {"−1.5 to 0 eV": 1.44, "−0.3 to 0 eV": 1.21, "0 to 0.3 eV": 0.95, "0 to 1.5 eV": 0.59}, "shares_at_the_fermi_level_percent": {"Ta 5d": 36, "Cr 3d": 26, "Nb 4d": 23, "the rest": 15}, "states_at_the_fermi_level_per_eV_per_atom_of_its_element": {"Ta 5d": 0.8, "Nb 4d": 1.03, "Cr 3d": 1.17}}, "ground_state": {"method": "r²SCAN", "program": "our DFT code", "energy_above_hull_meV_per_atom": 89, "magnetic_order": "antiferromagnetic", "kind_of_order_is_decided_in_this_method": false}, "notes_on_the_results": {"notes": ["Within 1.5 eV of the Fermi level the density of states, per eV and atom and averaged over about 0.1 eV, is highest (1.65) at −0.65 eV. It stays above half of that from −2.03 to +0.23 eV, which reaches beyond those 1.5 eV. Within 1.5 eV of the Fermi level it is lowest (0.42) at +1.35 eV.", "The remaining notes are on the crystal's structure and ground state.", "The magnetic order is undecided, since the lowest states are too close to rank with confidence."]}, "run_times": {"this_property": ["Our DFT code, r²SCAN single point with density of states, 2 runs (8 atoms, 2,205-point k-mesh for the density of states, spin-polarised): 13 s (363 k-points) and 46 s (1,156 k-points) on 16 vCPUs."]}}